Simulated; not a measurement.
{"formula": "GeSe", "space_group": "I4/m", "property": "electric field gradients and quadrupole couplings", "method": {"name": "r²SCAN+rVV10", "program": "dft", "known_error": "In our tests on 74 crystals, 83 quadrupole couplings of various elements lay typically 10% from the measured ones, and within 25% four times in five, though small ones can be far off."}, "notes": ["The gradients are for atoms at rest. Vzz is the tensor's principal value of largest size. A coupling is the size of eQVzz/h, for the isotope's tabulated quadrupole moment Q (Stone, IAEA, INDC(NDS)-0833, 2021)."], "caution": "Some of these results are doubtful; see the notes after them.", "values": {"sites": {"Ge": {"Vzz_1e21_V_per_m2": -8.53, "asymmetry": 0.86, "Vzz_axis": "at right angles to c", "isotope": "73Ge", "quadrupole_coupling_size_MHz": 40.4, "highest_NQR_line_MHz": 6.32}, "Se": {"Vzz_1e21_V_per_m2": -3.3, "asymmetry": 0.69}}}, "structure": {"cell": {"a": 8.422, "c": 5.719}, "sites": [["Ge", "8h", 0.0594, 0.299, 0], ["Se", "8h", 0.2066, 0.5623, 0]], "relaxed_in": "r²SCAN+rVV10", "starting_structure": "a calculated one from the Alexandria database"}, "ground_state": {"method": "r²SCAN+rVV10", "program": "dft", "energy_above_hull_meV_per_atom": 120, "magnetic_order": "none"}, "notes_on_the_results": {"notes": ["By Löwdin's projections, Ge's p orbital along the axis of Vzz holds 0.76 electrons, and the two across it 0.61 each on average. These counts move charge from anions to cations, so they compare only between sites with like neighbours, and to about 0.03 electron. In our tests an imbalance of under 0.2 electron followed the gradient poorly.", "Where the asymmetry is near 1, Vzz's sign and axis say little.", "The remaining notes are on the crystal's structure and ground state.", "The crystal lies 120 meV per atom above another structure of this formula, one from Alexandria in space group R-3m, whose strongest bonds, judged by their lengths, form layers.", "Another structure of this formula, a measured one (COD 1528768) in space group Pnma, whose strongest bonds, judged by their lengths, form layers, lies 91 meV per atom below the crystal.", "At its size, the gap in r²SCAN+rVV10 is typically 20 to 40% too narrow, by our tests, and can be under half the real one."]}, "run_times": {"this_property": ["r²SCAN+rVV10 single point with electric field gradients (8 atoms, 256 k-points): 12 s on 4 vCPUs (AMD EPYC).", "r²SCAN+rVV10 single point (8 atoms, 256 k-points): 15 s on 4 vCPUs (AMD EPYC).", "Together these used 1.8 vCPU-minutes."]}}